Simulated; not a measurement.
{"formula": "CoSb2F8", "space_group": "C2/m", "property": "electronic permittivity and Born charges", "method": {"name": "HSE06 perturbation theory, with the ions held, on the structure from r²SCAN+U+rVV10 (U = 2.3 eV on Co), in its magnetic order", "program": "dft", "known_error": "In our tests of HSE06 on 15 magnetic insulators, beside four in which it gave no value or didn't finish, the electronic permittivity was typically 6% from the measured one, and no crystal's mean error was much over 10%, except in two compounds of Eu, whose values were 20 and 51% too high, but no tested crystal was made of layers or chains."}, "notes": ["The indices and the reflectance, at normal incidence, hold well below the gap and above the vibrations, and the polarisability is by Clausius and Mossotti's relation. A single permittivity is a mean over directions, and the single index and the reflectance follow from the mean electronic permittivity. The principal indices are listed lowest first, and the birefringence is their spread.", "Tensors have x along a and y in the plane of a and b, and a Born tensor is that of the atom at its site's listed position, with a row for each direction of the field. An element's sites are numbered in the structure's order.", "The values leave out spin–orbit coupling.", "The remaining notes are on the crystal's structure and ground state.", "In our tests on five chlorides and bromides, the gap in r²SCAN with a U was up to 1.5 eV too narrow. We have tested no fluoride, whose gap may be several eV too narrow.", "r²SCAN+U+rVV10 can choose the wrong magnetic order, or give one to a crystal that really has none."], "caution": "Some of these results are doubtful; see the notes after them.", "values": {"electronic_permittivity": 2.41, "refractive_index": 1.55, "principal_refractive_indices": [1.521, 1.526, 1.608], "birefringence": 0.088, "reflectance_below_the_gap": 0.047, "electronic_polarisability_Å3_per_formula_unit": 13.9, "electronic_permittivity_tensor": [[2.36, 0, 0.09], [0, 2.31, 0], [0.09, 0, 2.55]], "born_charges_e": [{"site": "Co", "mean": 2.31, "tensor": [[2.92, 0, 0.09], [0, 1.26, 0], [0.05, 0, 2.75]]}, {"site": "Sb", "mean": 3.51, "tensor": [[3.32, 0, 0.55], [0, 2.9, 0], [0.54, 0, 4.3]]}, {"site": "F1", "mean": -1.25, "tensor": [[-1.18, 0, -0.84], [0, -0.34, 0], [-1.02, 0, -2.23]]}, {"site": "F2", "mean": -1.4, "tensor": [[-0.71, 0, -0.4], [0, -1.44, 0], [-0.16, 0, -2.06]]}, {"site": "F3", "mean": -1.01, "tensor": [[-1.45, 0.13, 0.32], [0.36, -0.88, -0.2], [0.31, -0.13, -0.69]]}]}, "structure": {"cell": {"a": 14.966, "b": 5.107, "c": 4.907, "beta": 102.97}, "sites": [["Co", "2a", 0, 0, 0], ["Sb", "4i", 0.1806, 0, 0.7456], ["F", "4i", 0.0762, 0, 0.3829], ["F", "4i", 0.2449, 0, 0.169], ["F", "8j", 0.0957, 0.242, 0.8735]], "relaxed_in": "r²SCAN+U+rVV10 (U = 2.3 eV on Co)", "starting_structure": "a calculated one from the Alexandria database"}, "ground_state": {"method": "r²SCAN+U+rVV10", "program": "dft", "energy_above_hull_meV_per_atom": 108, "magnetic_order": "ferromagnetic", "kind_of_order_is_decided_in_this_method": false}, "notes_on_the_results": {"notes": ["Those differ slightly, which adds to the error of any difference between the runs, and can by itself fail a check.", "The field's k-mesh was a little too coarse. So HSE06's response is corrected by half of the change that PBEsol+U shows from that mesh to a converged one, since HSE06's electronic permittivity changed by about that share in our tests. Uncorrected, the mean electronic permittivity is 2.40.", "The structure's stability wasn't tested in HSE06. In r²SCAN+U+rVV10 a vibration at Γ is imaginary, at 65i cm⁻¹.", "The remaining notes are on the crystal's structure and ground state.", "The magnetic order is undecided, since the lowest states are too close to rank with confidence.", "The gap depends on the order: in r²SCAN+U+rVV10 and on the same k-points, another state, with opposed spins and no net moment, has a gap that is 0.15 eV wider."]}, "run_times": {"this_property": ["HSE06 single point (11 atoms, 15 k-points, spin-polarised): 41 s on 16 vCPUs (Intel Xeon).", "HSE06 DFPT permittivity and Born charges with their ground state (11 atoms, 15 k-points, spin-polarised): 7.0 min on 16 vCPUs (Intel Xeon).", "PBEsol+U single point, 5 runs (11 atoms, spin-polarised): from 9 s (36 k-points, light settings) to 32 s (224 k-points) on 4 vCPUs (Intel Xeon), summing to 77 s.", "PBEsol+U search for the lowest filling of the orbitals, 2 runs (11 atoms, 15 k-points, spin-polarised, light settings): 7 to 55 s each on 4 vCPUs (Intel Xeon).", "PBEsol+U single point with band energies, 4 runs (11 atoms, 224 k-points, spin-polarised): from 8 s (bands at 51 k-points) to 42 s (bands at 17 k-points) on 16 vCPUs, summing to 76 s.", "PBEsol+U DFPT permittivity and Born charges with their ground state (11 atoms, 15 k-points, spin-polarised): 91 s on 4 vCPUs (Intel Xeon).", "PBEsol+U DFPT permittivity and Born charges with their ground state (11 atoms, 60 k-points, further k-points of its own for the field's response, spin-polarised): 2.9 min on 16 vCPUs (Intel Xeon).", "Together these used 3.4 vCPU-hours."]}}